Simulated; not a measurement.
{"fragment": "SiClCH3", "formula": "SiCH3Cl", "face": "IrSi(011)", "about": "Part of a network of reactions for the thermal atomic layer deposition of IrSi on itself. The slab was cut from the crystal at rev-vdW-DF2's lattice (a = 5.556, b = 3.295, c = 6.265 Å), and is 7.4 Å thick, with its lowest 50% of atoms held and Si outermost. In rev-vdW-DF2 it had the lowest surface energy, by only 1 to 3%, of 38 endings of 9 low-index faces that aren't polar, each in its smallest cell, at chemical potentials midway between those of the film's equilibria with its two neighbouring solids. In rev-vdW-DF2's tests of this slab with Cl, CO and an adatom, a finer k-mesh than the energies' moved an energy of adsorption by up to 0.03 eV (1.6%), and more held layers by 0.07 eV (4.1%), where the percentages are of those energies' mean size.", "method": "Plane-wave PAW DFT. rev-vdW-DF2 made the structures and vibrations, from starts that learned potentials proposed, and r²SCAN+rVV10, optB88-vdW and RPBE are single points on those structures. optB88-vdW is close kin to rev-vdW-DF2, so their agreement shows little, and RPBE has no dispersion, so it binds large fragments too weakly. A star marks what is adsorbed. Each fragment is alone in its cell on a clean face, where a film that grows is crowded and rough. Energies are electronic, with no zero-point energy unless they say so. The slab is Ir48Si48, with its lowest 48 atoms held, in a cell of 1.57 nm² by 25 Å, with a dipole correction. Its k-mesh is 2×2 shifted for structures and 2×2 shifted for energies, which are extrapolated from a Gaussian smearing of 0.2 eV. Each energy had a search for lower electronic states. rev-vdW-DF2's also tested for a magnet, and the other methods have spin only where it found one. Free molecules and solids were relaxed in rev-vdW-DF2 too, in cells and meshes of their own, and each method has one cutoff for them and the slab. Atoms count as bonded within 1.22 times the sum of their covalent radii plus 0.1 Å, and hollows of different stacking aren't told apart. Wavenumbers are with the slab held still, so by the reduced mass the stretch of a bond to one of its atoms is too low, by up to about half where that atom is much the lighter.", "search": "The learned potential PET-MAD relaxed 112 starts, which were made by docking it at random sites. It then tried 64 changes to the lowest. Another learned potential relaxed 144 more starts. DFT relaxed 5 of the proposed structures.", "known_errors": ["Against 9 binding energies of H, O and small molecules on Ru, Rh and Ir, derived from measurements, the mean absolute error was 0.33 eV (29% of the mean size) in rev-vdW-DF2, 0.49 (43%) in r²SCAN+rVV10, 0.33 (29%) in optB88-vdW and 0.29 (25%) in RPBE. In rev-vdW-DF2, all of them were too strong. RPBE's error is mostly that of NH₃ and two alkanes, which it binds too weakly or not at all. In rev-vdW-DF2, 7 differences between them of over 0.2 eV (0.61 on average) were 25% off, and 100% had the right sign. So rev-vdW-DF2 missed our pass mark (0.2 eV and 25%, with differences under 50% off and 85% right in sign). Trends between faces are barely tested. No measured case had a halogen, a precursor or a large ligand, or was on Mo or a compound.", "A random 75 early fragments were searched again, about three times as hard and from another seed. In rev-vdW-DF2 that found a state over 0.1 eV lower (3% of a mean formation energy) in 6 of them, by at most 0.8 eV. The larger ones among them had had about 50 to 65 starts on PET-MAD, where later ones have 112."], "first_starts_that_became_something_else_on_PET-MAD": {"SiCH3* + Cl*": 2}, "formation_energy_eV": {"reaction": "CH4(g) + SiH4(g) + HCl(g) → SiClCH3* + 3 H2(g)", "rev-vdW-DF2": -2.28, "r²SCAN+rVV10": -2.47, "optB88-vdW": -2.21, "RPBE": -1.34, "range": "1.13 eV, 54% of their mean size (0.26 eV without RPBE)", "signs": "agree"}, "in_rev-vdW-DF2": {"bonded": "Si to 2 Ir; Cl to 1 Si", "bonds_to_the_slab_Å": {"Si5–Ir(s)": [2.32, 2.34], "Cl6–Si(s)": [2.43]}, "own_bonds_Å": {"C1–H2": 1.1, "C1–H3": 1.1, "C1–H4": 1.1, "C1–Si5": 1.87, "Si5–Cl6": 2.27}, "bader_charge_e": 0.62, "bader_charges_e": {"C1": -0.73, "H2": 0.03, "H3": 0.03, "H4": 0.04, "Si5": 1.95, "Cl6": -0.7}, "work_function_eV": {"clean": 4.95, "with_it": 4.66}, "d_band_centre_of_the_bonded_atoms_when_clean_eV": -2.11, "largest_move_of_a_slab_atom_Å": 0.29, "wavenumbers_cm-1": "71 77 106 164 169 204 263 289 366 703 744 774 1221 1387 1392 2932 3017 3025", "poses_and_their_eV_above_it_on_the_structures_mesh": [["Si to 2 Ir; Cl to 1 Si", 0.0], ["Si to 2 Ir", 0.04]], "structure_Å": "C1 0.00 0.00 2.76; H2 0.92 -0.41 3.19; H3 -0.78 0.03 3.53; H4 0.19 1.02 2.40; Si5 -0.57 -1.03 1.30; Cl6 -0.52 -3.07 2.29; Ir(s) 0.48 -1.40 -0.74; Ir(s) -2.13 -0.38 -0.32; Si(s) 0.22 -3.68 0.06"}, "doubts": ["Some of these results are doubtful; see the notes after them."], "notes_on_the_results": {"doubts": ["In DFT 1 of its 5 starts didn't stay whole, and the lowest of those became SiCH3* + Cl*, so this minimum may be a high and short-lived one, whose energy is no guide to how strongly the face binds it."]}, "run_times": ["a search for a fragment's poses with the learned potential PET-MAD (102 atoms): 425 s on 16 vCPUs (AMD EPYC).", "relaxations with a learned potential, and not DFT (102 atoms): 21 s on one shared H100.", "rev-vdW-DF2 relaxation of a slab, 6 runs (96 to 102 atoms): 55 to 2,152 s each on 16 vCPUs (AMD EPYC, Intel Xeon).", "rev-vdW-DF2 single point on a slab, with a search for lower electronic states, 4 runs (96 to 102 atoms): 29 to 336 s each on 16 vCPUs (AMD EPYC, Intel Xeon).", "r²SCAN+rVV10 single point on a slab, with a search for lower electronic states, 2 runs (96 to 102 atoms): 116 to 184 s each on 16 vCPUs (AMD EPYC).", "optB88-vdW single point on a slab, with a search for lower electronic states, 2 runs (96 to 102 atoms): 31 to 50 s each on 16 vCPUs (AMD EPYC).", "RPBE single point on a slab, with a search for lower electronic states, 2 runs (96 to 102 atoms): 21 to 60 s each on 16 vCPUs (AMD EPYC, Intel Xeon).", "rev-vdW-DF2 force constants of an adsorbate by finite differences in the DFT code (102 atoms): 1,111 s on 16 vCPUs (Intel Xeon)."]}